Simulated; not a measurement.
{"formula": "TaNb5W4", "space_group": "P4/mmm", "property": "electric field gradients and quadrupole couplings", "method": {"name": "r²SCAN", "program": "dft", "known_error": "In our tests on 74 crystals, 83 quadrupole couplings of various elements lay typically 10% from the measured ones, and within 25% four times in five, though small ones can be far off."}, "notes": ["Spin–orbit coupling is left out, which can move the gradients at and beside Ta and W. In our tests it moved some heavy elements' by next to nothing, and Bi's in Bi₂Se₃ by over half."], "caution": "Some of these results are doubtful; see the notes after them.", "structure": {"cell": {"a": 3.238, "c": 16.256}, "sites": [["Ta", "1a", 0, 0, 0], ["Nb", "1d", 0.5, 0.5, 0.5], ["Nb", "2h", 0.5, 0.5, 0.1054], ["Nb", "2h", 0.5, 0.5, 0.3023], ["W", "2g", 0, 0, 0.202], ["W", "2g", 0, 0, 0.4009]], "relaxed_in": "r²SCAN", "starting_structure": "a calculated one from the Alexandria database"}, "values": {"sites": null}, "ground_state": {"method": "r²SCAN", "program": "dft", "energy_above_hull_meV_per_atom": 35, "magnetic_order": "none"}, "notes_on_the_results": {"notes": ["The gradients are for atoms at rest. Vzz is the tensor's principal value of largest size, in 10²¹ V/m², and η its asymmetry. C_Q is the size of eQVzz/h, for ⁹³Nb, which has spin 9/2 and Q = −320 mb (Stone, IAEA, INDC(NDS)-0833, 2021). A site's number counts its element's sites in the structure's order. None is given as a value, since a gradient at Nb didn't settle.", "The gradient at Nb1 didn't settle, since its Vzz of about −0.26 changes by 0.19 on a coarser mesh of k-points.", "At Nb2, Vzz = +1.30 along c and η = 0, so ⁹³Nb has C_Q = 10.1 MHz and its highest NQR line at 1.68 MHz. A coarser mesh of k-points changes it by 16%.", "At Nb3, Vzz = −0.70 along c and η = 0, so ⁹³Nb has C_Q = 5.45 MHz and its highest NQR line at 0.909 MHz. A coarser mesh of k-points changes it by 20%.", "By Löwdin's projections, Nb2's d orbitals hold 4.41 electrons, and dxy + dx²−y² − (dxz + dyz)/2 − dz² is +0.01, with z along the axis of Vzz; Nb3's d orbitals hold 4.35 electrons, and dxy + dx²−y² − (dxz + dyz)/2 − dz² is −0.01, with z along the axis of Vzz. These counts move charge from anions to cations, so they compare only between sites with like neighbours, and to about 0.03 electron. A positive imbalance makes Vzz more positive, but uneven p orbitals, which aren't counted, often outweigh it.", "Vzz at other sites: Ta +2.08, W1 −1.05, W2 −0.19. Vzz at W is unsure, since it changes much with the k-points.", "At another element's site that isn't called unsure, a coarser mesh of k-points may change the gradient by up to a quarter, or by 0.04 × 10²¹ V/m² where it is small."]}, "run_times": {"this_property": ["r²SCAN single point with electric field gradients, 2 runs (10 atoms): 10 s (1,176 k-points) and 15 s (2,352 k-points) on 16 vCPUs (AMD EPYC).", "r²SCAN single point (10 atoms, 484 k-points): 19 s on 4 vCPUs (AMD EPYC).", "Together these used 7.9 vCPU-minutes."]}}